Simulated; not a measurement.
{"formula": "Cs2LaGdS4", "space_group": "P-3m1", "property": "magnetocrystalline anisotropy and orbital moments", "method": {"name": "r²SCAN with spin–orbit coupling, in the projected form, by second variation, and then self-consistently", "program": "dft", "known_error": "On insulators of Gd and Eu in our tests, the results that passed our checks missed the measured anisotropy by up to 0.4 meV for each such atom. r²SCAN has no unique form for spins that can tilt. On 60 random magnets with small cells, in the DFT code but with older PAW data and coarser k-meshes, the spin–orbit part in its multicollinear form, which we trust less, differed from the projected form's by a median of 21%, and had the other sign for 6."}, "notes": ["These values belong to the calculated collinear order, which may well not be the real one, and another order would have others.", "A half-filled f shell has next to no orbital moment, so its own anisotropy is small. In our tests on gadolinium and on compounds of it and of europium, the results that passed our checks missed the measured anisotropy by up to 0.4 meV for each such atom in insulators, in r²SCAN, and by up to 1.8 in metals, in PBEsol.", "The anisotropy is for 0 K, and includes the dipolar energy. We haven't tested the orbital moments against measurements.", "The remaining notes are on the crystal's structure and ground state.", "The gap in r²SCAN+rVV10 is typically 20 to 30% too narrow, by our tests.", "r²SCAN+rVV10 can choose the wrong magnetic order, or give one to a crystal that really has none."], "structure": {"cell": {"a": 4.204, "c": 16.055}, "sites": [["Cs", "2d", "1/3", "2/3", 0.254], ["La", "1a", 0, 0, 0], ["Gd", "1b", 0, 0, 0.5], ["S", "2d", "1/3", "2/3", 0.5896], ["S", "2d", "1/3", "2/3", 0.9022]], "relaxed_in": "r²SCAN+rVV10", "starting_structure": "a calculated one from the Open Quantum Materials Database"}, "values": {"anisotropy_constant_MJ_per_m3": 0.033, "anisotropy_energy_meV_per_magnetic_atom": 0.051, "easy_axis": "[−0.07 −0.13 1]", "hard_axis": "[0.50 1 0.01]", "direction_is_clear_of_the_known_error": false, "orbital_moments_μB": {"spins along [−0.07 −0.13 1]": {"Gd": 0.019}, "spins along a": {"Gd": 0.017}}}, "ground_state": {"method": "r²SCAN+rVV10", "program": "dft", "energy_above_hull_meV_per_atom": 9, "magnetic_order": "antiferromagnetic"}, "notes_on_the_results": {"notes": ["In the calculated order, spins are opposed in 2/3 of the Gd–Gd pairs at 4.20 Å. The real crystal's pattern can be another.", "Spin–orbit coupling is added to the collinear state by second variation, and then self-consistently. In r²SCAN the spin moments within atomic spheres are Gd ±6.97 μB. Without spin–orbit coupling, and on a rough k-mesh, the gap is about 2.7 eV. With the coupling, the narrowest in the self-consistent runs is 2.63 eV.", "The easiest direction comes out as [−0.07 −0.13 1]. Spins along a cost 0.051 meV per magnetic atom more, and along [0.50 1 0.01], the hardest, 0.253. The barrier between the first two is K = 0.0332 MJ/m³. K is less than semilocal functionals can miss by for half-filled f shells, so which direction is easier isn't settled. The order has less symmetry than the crystal, and this is for the domain whose spins are reversed by the shortest step along [110] and kept by that along a.", "In meV per magnetic atom, the energy along a less that along [−0.07 −0.13 1] is made of +0.098 from spin–orbit coupling in second variation, −0.007 from making it self-consistent and −0.040 from the dipolar fields between the atoms (without a sample's shape). Half the change in each element's spin–orbit energy is Cs −0.002, La +0.000, Gd +0.071, S +0.013. That splits what two elements cause together equally between them, and would add up to the first part if second order were exact.", "Orbital moments are means over a site's atoms, projected on orthogonalised (Löwdin) atomic orbitals, in second variation, and positive where parallel to the atom's spin.", "The dipolar part is summed over the spin density of the run without spin–orbit coupling. It leaves out each atom's field on itself, taking an atom to be all the points that lie nearest to it.", "In its projected form, r²SCAN sees the spin density only along the direction that is being tested, so a tilt of the spins away from that direction has no exchange field.", "The finest k-mesh has 288 points, with a smearing of 0.05 eV. The directions are compared by their free energies at that smearing. The PAW data and the cutoff, of 429 eV, are the defaults of the DFT code."]}, "run_times": {"this_property": ["r²SCAN single point (16 atoms, 36 k-points, spin-polarised): 9 s on 16 vCPUs (Intel Xeon).", "NumPy and SciPy, dipolar sum over the spin density: 4 s on 16 vCPUs (Intel Xeon).", "r²SCAN single point with force-theorem magnetic anisotropy, continued from the converged state, 2 runs (16 atoms, 36 k-points, spin-polarised): 21 s and 73 s (288-point k-mesh for the non-self-consistent bands) on 16 vCPUs (Intel Xeon).", "r²SCAN+SOC single point, 4 runs (16 atoms, 288 k-points, non-collinear): 1.9 to 3.7 min each on 16 vCPUs (Intel Xeon), summing to 10 min.", "Together these used 3.2 vCPU-hours."]}}